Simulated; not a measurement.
{"formula": "GdCBr", "space_group": "C2/m", "property": "magnetic moments under pressure", "method": {"name": "r²SCAN+rVV10, from cells of slightly less and more volume with the shape and atoms relaxed, at 0 K", "program": "dft", "known_error": "In our tests of r²SCAN on three strongly magnetic metals, the net moment's fall with pressure was within 12% of the measured one in two of them, but three times too small in YFe₂, and in 29 crystals whose d ln m/d ln V was 1 or more, another meta-GGA found no magnetic order in half, and typically differed by a factor of two in the rest."}, "notes": ["Its molecules, chains or layers are only weakly bound to one another, so the modulus, and any slope per GPa, is rough.", "The remaining notes are on the crystal's structure and ground state.", "Without a U, r²SCAN+rVV10 can turn an insulating oxide or halide with moments into a metal."], "caution": "The crystal's structure or ground state is in some doubt; see the notes after the results.", "structure": {"cell": {"a": 7.033, "b": 3.83, "c": 9.888, "beta": 94.62}, "sites": [["Gd", "4i", 0.144, 0, 0.1496], ["C", "4i", 0.4257, 0, 0.0373], ["Br", "4i", 0.1761, 0, 0.6598]], "relaxed_in": "r²SCAN+rVV10", "starting_structure": "a calculated one from the Materials Project"}, "values": {"log_moment_slope_with_log_volume": 0.02, "hydrostatic_bulk_modulus_GPa": 30.7}, "ground_state": {"method": "r²SCAN+rVV10", "program": "dft", "energy_above_hull_meV_per_atom": 0, "magnetic_order": "antiferromagnetic"}, "notes_on_the_results": {"notes": ["With 2% less and more volume (steps of 0.02 in ln V), and the shape and atoms relaxed, in the same magnetic order, the pressure changes by +0.70 and −0.53 GPa, which is a bulk modulus of 30.7 GPa. Each 1% of volume changes a by 0.21%, b by 0.17% and c by 0.62%, and the angles too.", "The integral of the spin density's size, which is 2.42 μB per atom, changes by −0.04% when squeezed and by +0.04% when stretched, so d ln m/d ln V is 0.02.", "The remaining notes are on the crystal's structure and ground state.", "r²SCAN+rVV10 can choose the wrong magnetic order in a metal."]}, "run_times": {"this_property": ["r²SCAN+rVV10 relaxation in a fixed cell, 9 runs (12 atoms, 336 k-points, spin-polarised): from 29 s (2 steps) to 47 s (5 steps) on 16 vCPUs (AMD EPYC), summing to 5.9 min."]}}